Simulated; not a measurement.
{"formula": "TiFePt2", "space_group": "I4/mmm", "property": "surface energy and work function", "of": {"face": "(0 0 1)", "termination": "half a plane of Pt, with TiFe at 1.91 Å beneath it as cut"}, "method": {"name": "r²SCAN on a slab", "program": "dft", "known_error": "In our r²SCAN tests on four faces of Fe and Ni, work functions were 0.25 to 1.0 eV too low, and Fe's mean surface energy matched measurement; other magnets' are untested."}, "notes": ["The slab was started in the crystal's magnetic order, and no other was tried at the face.", "The surface stress is rough: in our test on one face of a metal, it went from 0.8 to 1.9 N/m with the mesh and the thickness.", "The moments are sizes, for each element's outermost atoms, however deep those lie. Each is within a sphere whose radius is about 0.4 of its atom's shortest bond, so a change in that bond at the face changes the value by that alone.", "The cut leaves half of one plane on each side, and a face that ends in a whole plane can have very different values.", "The cut breaks 26.5 Fe–Pt (2.73 Å), 26.5 Ti–Pt (2.73 Å) and 13.2 Pt–Pt (2.75 Å) bonds per nm², for the two new faces together.", "The slab is bare and stoichiometric. A learned potential (PET-OMat) chose its cut and starting positions, from which r²SCAN relaxed it. A reconstruction may have been missed, and no other thickness was tried.", "The values leave out spin–orbit coupling.", "The remaining notes are on the crystal's structure and ground state.", "r²SCAN can give a metal moments that are too large, or that the real one lacks, and can choose the wrong order."], "values": {"surface_energy_J_per_m2": 2.41, "work_function_eV": 4.5, "tensile_surface_stress_averaged_over_directions_N_per_m": 1.7, "outer_atoms_move_out_from_slab_middle_A": {"Pt": -0.22}, "moment_within_spheres_of_topmost_atoms_μB": {"Ti": 0.5, "Fe": 3.1}, "their_moment_within_spheres_in_the_crystal_μB": {"Ti": 0.45, "Fe": 3.04}}, "structure": {"cell": {"a": 3.887, "c": 7.648}, "sites": [["Ti", "2a", 0, 0, 0], ["Fe", "2b", 0, 0, 0.5], ["Pt", "4d", 0, 0.5, 0.25]], "relaxed_in": "r²SCAN", "starting_structure": "a calculated one from the Alexandria database", "slab": {"atoms": 24, "thickness_A": 11.5, "surface_cell": {"a": 5.5, "b": 5.5, "gamma": 90.0}}}, "ground_state": {"method": "r²SCAN", "program": "dft", "energy_above_hull_meV_per_atom": 0, "magnetic_order": "ferromagnetic"}, "notes_on_the_results": {"notes": ["Another cut of this face gives 2.48 J/m², as the mean of its two sides.", "The remaining notes are on the crystal's structure and ground state.", "An estimate puts this formula's other structure higher. It rests on a stored DFT result in the DFT code's r²SCAN."]}, "run_times": {"this_property": ["The learned potential PET-OMat, first guess at the structure, which DFT may not use (4 atoms): 9 s on 4 vCPUs (Intel Xeon).", "The learned potential PET-OMat, screening and relaxations of candidate slabs, 3 runs (at most 96 atoms): from 26 s (1 face) to 98 s (13 faces) on 16 vCPUs (AMD EPYC), summing to 2.5 min.", "r²SCAN relaxation in a fixed cell (20 atoms, 56 k-points, spin-polarised, cell with vacuum, 11 steps): 2.0 min on 16 vCPUs (Intel Xeon).", "r²SCAN single point (20 atoms, 120 k-points, spin-polarised, cell with vacuum): 35 s on 16 vCPUs (AMD EPYC).", "r²SCAN single point (4 atoms, 3,600 k-points, spin-polarised): 65 s on 4 vCPUs (Intel Xeon Platinum 8488C).", "r²SCAN relaxation in a fixed cell, 4 runs (spin-polarised, cell with vacuum): from 29 s (12 atoms, 100 k-points, 5 steps) to 63 s (24 atoms, 50 k-points, 5 steps) on 16 vCPUs (AMD EPYC), summing to 2.7 min.", "r²SCAN single point, 6 runs (spin-polarised): from 28 s (12 atoms, 196 k-points, cell with vacuum) to 81 s (24 atoms, 98 k-points, cell with vacuum) on 16 vCPUs (AMD EPYC), summing to 4.9 min.", "r²SCAN single point, 2 runs (4 atoms, spin-polarised): 78 s (3,332 k-points) and 89 s (3,724 k-points) on 4 vCPUs (Intel Xeon).", "Together these used 3.6 vCPU-hours.", "These runs were for 5 cuts of its faces together."]}}